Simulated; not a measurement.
{"formula": "CsNaUCl6", "space_group": "P-31c", "property": "Bader charges", "method": {"name": "r²SCAN+U (U = 1 eV on uranium), with Bader's analysis of the density", "program": "our DFT code", "known_error": "In our tests on over 100 crystals, our DFT code's and VASP's mean charges of an element differed by 0.01 e in the median, and by about 0.3 e at most, in perchlorates, where our DFT code's match a calculation with all the electrons."}, "notes": ["A Bader charge is not an oxidation state: in a salt it's usually smaller, and in an alloy it also counts how the atoms share the space.", "Our own script averages the atoms' charges, and gives any maximum of the density on a bond between two like atoms of a non-metal or metalloid to those atoms.", "The values leave out spin–orbit coupling.", "The remaining notes are on the crystal's structure and ground state.", "The ground state's moments on uranium are the spins alone, without the orbital moments that spin–orbit coupling brings. The real moments on uranium, and their order, may be quite different, or they may vanish.", "In our tests on UO₂, CeO₂ and CeF₃, the gap in r²SCAN+U was about 1 to 3 eV too narrow (against the measured gaps in Chen and Kaltsoyannis, J. Phys. Chem. C 126, 11426, 2022; Lukens et al., Chemical Science, 2023; and Itoh et al., Journal of Luminescence, 2009).", "With spin–orbit coupling a gap in r²SCAN+U is usually too narrow, so it needn't be nearer the real one than the gap without.", "r²SCAN+U can choose the wrong magnetic order, or give one to a crystal that really has none."], "caution": "The crystal's structure or ground state is in some doubt; see the notes after the results.", "structure": {"cell": {"a": 7.106, "c": 15.373}, "sites": [["Cs", "2b", 0, 0, 0], ["Na", "2c", "1/3", "2/3", 0.25], ["U", "2d", "2/3", "1/3", 0.25], ["Cl", "12i", 0.0177, 0.3804, 0.6498]], "relaxed_in": "r²SCAN+U (U = 1 eV on uranium)", "starting_structure": "a calculated one from the Alexandria database"}, "values": {"mean_charges_e": {"Cs": 0.91, "Na": 0.89, "U": 2.45, "Cl": -0.71}, "mean_basin_volumes_Å3": {"Cs": 40.0, "Na": 9.3, "U": 19.1, "Cl": 36.7}}, "ground_state": {"method": "r²SCAN+U", "program": "our DFT code", "energy_above_hull_meV_per_atom": 13, "magnetic_order": "ferromagnetic", "kind_of_order_is_decided_in_this_method": false}, "notes_on_the_results": {"notes": ["The basins leave out 14% of the cell, where the density is under 0.001 electrons per bohr³.", "The remaining notes are on the crystal's structure and ground state.", "The magnetic order is undecided, since the lowest states are too close to rank with confidence. The spins lie 7.1 Å or more apart and hardly couple, so they would be paramagnetic at all but the lowest temperatures."]}, "run_times": {"this_property": ["Our DFT code, r²SCAN+U single point with Bader charges (18 atoms, 75 k-points, spin-polarised): 45 s on 16 vCPUs (Intel Xeon)."]}}